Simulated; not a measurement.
{"formula": "MgNiIrZn", "space_group": "F-43m", "property": "Bader charges", "method": {"name": "r²SCAN, with Bader's analysis of the density", "program": "our DFT code", "known_error": "In our tests on over 100 crystals, our DFT code's and VASP's mean charges of an element differed by 0.01 e in the median, and by about 0.3 e at most, in perchlorates, where our DFT code's match a calculation with all the electrons."}, "notes": ["A Bader charge is not an oxidation state: in a salt it's usually smaller, and in an alloy it also counts how the atoms share the space.", "Our own script averages the atoms' charges, and gives any maximum of the density on a bond between two like atoms of a non-metal or metalloid to those atoms.", "Electrons between the atoms, as in an electride, count as an atom's unless the density has a maximum there.", "The values leave out spin–orbit coupling."], "values": {"mean_charges_e": {"Mg": 1.6, "Ni": -0.33, "Ir": -1.59, "Zn": 0.32}, "mean_basin_volumes_Å3": {"Mg": 4.8, "Ni": 14.1, "Ir": 23.1, "Zn": 11.4}}, "structure": {"cell": {"a": 5.975}, "sites": [["Mg", "4a", 0, 0, 0], ["Ni", "4c", 0.25, 0.25, 0.25], ["Ir", "4d", 0.75, 0.75, 0.75], ["Zn", "4b", 0.5, 0.5, 0.5]], "relaxed_in": "r²SCAN", "starting_structure": "a calculated one from the Alexandria database"}, "ground_state": {"method": "r²SCAN", "program": "our DFT code", "energy_above_hull_meV_per_atom": 82, "magnetic_order": "none"}, "run_times": {"this_property": ["Our DFT code, r²SCAN single point with Bader charges (4 atoms, 16×16×16 k-mesh): 17 s on 4 vCPUs (AMD EPYC)."]}}